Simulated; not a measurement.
{"formula": "Ir5Zn2GeB2", "space_group": "P4/mbm", "property": "plasma frequency and Fermi velocity", "method": {"name": "r²SCAN", "program": "The DFT code and BoltzTraP2 26.3.1", "known_error": "In our tests on 28 metals, its plasma frequencies missed the measured ones by 13% in the median and were mostly too high, most of all in the magnets Fe and FeSn, at 1.7 and 2.6 times the measured."}, "notes": ["BoltzTraP2 interpolated the bands from 1408 irreducible k-points. The sums over the Fermi surface are at 300 K, without spin–orbit coupling. The plasma frequency is Drude's, unscreened. All electrons are taken to have one mean free path λ, which isn't calculated. Correlations that make electrons heavier are left out."], "values": {"plasma_frequency_eV": 3.68, "rms_fermi_velocity_1e5_m_per_s": 7.34, "resistivity_times_mean_free_path_1e-16_ohm_m2": 28.2, "lowest_plasma_frequency_eV": 2.98, "highest_plasma_frequency_eV": 4.78, "resistivity_times_mean_free_path_along_best_axis_1e-16_ohm_m2": 17.6, "resistivity_times_mean_free_path_along_worst_axis_1e-16_ohm_m2": 40.4}, "structure": {"cell": {"a": 9.382, "c": 2.883}, "sites": [["Ir", "2c", 0, 0.5, 0.5], ["Ir", "8j", 0.0794, 0.2095, 0.5], ["Zn", "4g", 0.1742, 0.6742, 0], ["Ge", "2a", 0, 0, 0], ["B", "4g", 0.3738, 0.8738, 0]], "relaxed_in": "r²SCAN", "starting_structure": "a calculated one from the Alexandria database"}, "ground_state": {"method": "r²SCAN", "program": "dft", "energy_above_hull_meV_per_atom": 37, "magnetic_order": "none"}, "notes_on_the_results": {"notes": ["The plasma frequency is 2.98 eV in the ab plane and 4.78 along c, with a root mean square of 3.68. On their own k-mesh, these sums have 0.12 states per eV and atom at the Fermi level.", "The resistivity times λ is 40.4 × 10⁻¹⁶ Ω m² in the ab plane and 17.6 along c, with a harmonic mean of 28.2."]}, "run_times": {"this_property": ["r²SCAN single point with band energies, 10 runs (20 atoms, 162 k-points): from 16 s (bands at 45 k-points) to 98 s (bands at 704 k-points) on 16 vCPUs, summing to 9.2 min.", "BoltzTraP2, band interpolation and Boltzmann transport, 5 runs (20 atoms, 7 bands): from 4 s (45 irreducible k-points) to 15 s (1,408 irreducible k-points) on 4 vCPUs (Intel Xeon), summing to 36 s.", "Together these used 2.5 vCPU-hours."]}}